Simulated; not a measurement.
{"formula": "NaLiOsBr6", "space_group": "P-31c", "property": "magnetic ground state among collinear orders", "method": {"name": "r²SCAN+rVV10", "program": "dft", "known_error": "On insulators without a U in our tests, it told rightly whether a magnet has a net moment or is an antiferromagnet in 124 of 135, missed measured ordered moments by 0.4 μB on average, and gave an order to 9 of 22 that really have none. Its competing phases and elements may have used any of our builds. Put on one zero, their energies agreed within 0.13 meV per atom in nine of ten, but about one magnetic run in fifty ended in another state."}, "notes": ["The moments are spins alone, and a site's is that within a sphere whose radius is about 0.4 of its atom's shortest bond. That holds only a third to three quarters of a 4d or 5d ion's spin.", "The values with spin–orbit coupling rest on a further run, with no atom moved and the spins started along c. All the others leave it out.", "Without a U, the gap in r²SCAN+rVV10 of a compound with moments on an open d shell can be several times too narrow.", "The magnetic orders were compared without spin–orbit coupling, which is strong on Os, and can change which is lowest."], "caution": "Some of these results are doubtful; see the notes after them.", "structure": {"cell": {"a": 6.665, "c": 12.398}, "sites": [["Na", "2b", 0, 0, 0], ["Li", "2c", "1/3", "2/3", 0.25], ["Os", "2d", "2/3", "1/3", 0.25], ["Br", "12i", 0.0206, 0.3695, 0.6339]], "relaxed_in": "r²SCAN+rVV10", "starting_structure": "a calculated one from the Alexandria database"}, "values": {"magnetic_order": "antiferromagnetic", "kind_of_order_is_decided_in_this_method": true, "net_moment_μB_per_formula_unit": 0.0, "site_moments_μB": {"Os": [1.23, -1.23], "Br": [0.04, -0.04]}, "with_spin_orbit": {"sizes_of_spin_moments_μB": {"Os": 1.11}}, "without_it_on_the_same_k_points": {"sizes_of_spin_moments_μB": {"Os": 1.23}}, "list_of_orders_from_another_structure_or_filling": [{"order": "the ground state's order (spins opposed in 2/3 of the Os–Os pairs at 6.66 Å and half at 7.29 Å)", "energy_meV_per_magnetic_atom": -55}, {"order": "spins opposed in 2/3 of the Os–Os pairs at 6.66 Å and 1/3 at 7.29 Å", "energy_meV_per_magnetic_atom": -52}, {"order": "spins opposed in 2/3 of the Os–Os pairs at 6.66 Å and 2/3 at 7.29 Å", "energy_meV_per_magnetic_atom": -49}, {"order": "spins opposed in none of the Os–Os pairs at 6.66 Å and all at 7.29 Å", "energy_meV_per_magnetic_atom": -12.3}, {"order": "parallel spins", "energy_meV_per_magnetic_atom": 0}]}, "ground_state": {"method": "r²SCAN+rVV10", "program": "dft", "energy_above_hull_meV_per_atom": 32}, "notes_on_the_results": {"notes": ["By their coarse meshes of k-points, the list's energies can be several meV off.", "Spins are opposed in 2/3 of the Os–Os pairs at 6.67 Å and in half at 7.30 Å. With its spins parallel, the net moment is 2.00 μB per formula unit, which counts the spin outside the spheres too.", "This is the lowest state found from nine collinear starts. The list's distances and energies, per Os, are from rougher runs with fewer k-points, on the structure to which parallel spins first relaxed. With the two compared states relaxed and with the full k-points, this state lies 7.8 meV per Os below parallel spins. The list leaves out further states, from −6.2 up. In the list, the states at −12.3 and 0 are metals.", "Parallel spins gain 51 meV per Os on leaving the crystal's symmetry, under which the electrons share a degenerate level's orbitals equally. That comes from filling some of those orbitals rather than others, together with the distortion, and mostly from the filling if the atoms hardly move. The comparison of the orders allows for it.", "In its magnetic order, a distortion strains the crystal by up to 0.3% and shifts atoms by up to 0.02 Å, which is averaged out in the structure that is given.", "The list is from before parallel spins gained 51 meV per Os, so its differences hold much of that gain, and aren't couplings of the spins.", "The ground state's band edges weren't searched for again with spin–orbit coupling, so its gap with that may be too wide.", "By the formula's charges, its Os has four 5d electrons, and in an octahedron spin–orbit coupling usually leaves such an ion with no moment (J = 0). So the real crystal may well have no moments on Os, and no order of them. In our tests K₂OsBr₆ and Ba₂YIrO₆ kept their moments even with the coupling, though both are really non-magnetic (Warzanowski et al., doi:10.1103/PhysRevB.108.125120, 2023; and Hammerath et al., arXiv:1707.06027, 2017)."]}}